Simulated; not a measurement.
{"formula": "RuOF2", "space_group": "Immm", "property": "a calculation that gave no result", "of": {"calculation": "magnetocrystalline anisotropy", "settings": {"functional": "r2SCAN", "self-consistent": false}}, "method": {"name": "magnetocrystalline anisotropy, for the crystal as relaxed in r²SCAN+rVV10", "program": "dft"}, "notes": ["The remaining notes are on the crystal's structure and ground state.", "Without a U, the gap in r²SCAN+rVV10 of a compound with moments on an open d shell can be several times too narrow.", "r²SCAN+rVV10 can choose the wrong magnetic order, or give one to a crystal that really has none."], "caution": "The crystal's structure or ground state is in some doubt; see the notes after the results.", "structure": {"cell": {"a": 3.139, "b": 3.636, "c": 8.354}, "sites": [["Ru", "2a", 0, 0, 0], ["O", "2d", 0.5, 0, 0.5], ["F", "4j", 0.5, 0, 0.1519]], "relaxed_in": "r²SCAN+rVV10", "starting_structure": "a calculated one from the Open Quantum Materials Database"}, "ground_state": {"method": "r²SCAN+rVV10", "program": "dft", "energy_above_hull_meV_per_atom": 32, "magnetic_order": "antiferromagnetic"}, "notes_on_the_results": {"notes": ["The anisotropy is not settled, since second variation couldn't be solved, and self-consistent runs alone aren't made for an order of so low a symmetry. The finest k-mesh has 192 points, with a smearing of 0.05 eV.", "The remaining notes are on the crystal's structure and ground state.", "The ground state leaves out spin–orbit coupling, which is strong on Ru, and can change or remove the moments, and with them the order and any gap."]}, "run_times": {"this_calculation": ["r²SCAN single point with force-theorem magnetic anisotropy, stopped by an error (8 atoms, 192 k-points, spin-polarised): 13 s on 16 vCPUs (AMD EPYC).", "r²SCAN single point (8 atoms, 192 k-points, spin-polarised): 14 s on 4 vCPUs (AMD EPYC).", "pymatgen, Ewald sums of magnetic dipoles: 1 s on 4 vCPUs (AMD EPYC).", "Together these used 4.5 vCPU-minutes."]}}